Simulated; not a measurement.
{"series": "A film of a wurtzite-type crystal (0001), 8 cation planes thick, at the polar bulk's lattice, between Ru(0001) electrodes", "what_changes": "the film", "about": "These values are gathered from the members' own records, and the series may have further members that aren't given here. A pair of members is compared in the methods that have both. The methods disagree on it if two put it in opposite orders, each by more than any stated margin, and it's otherwise too close to tell if one is within that margin. Signs are counted likewise. A percentage is null where the mean size is within the margin. Agreement between methods doesn't show that they're right.", "quantities": [{"quantity": "the electron barrier with the polarisation pointing away from the electrode, where HSE06 was also run in the whole stack, in eV", "methods_and_checks": ["Each is a shorted, periodic stack at 0 K, relaxed in r²SCAN+rVV10 in VASP from one domain, with interfaces that the learned potential PET-MAD proposed. The other methods are single points on that structure. The electrodes are strained onto the film, by amounts and in cells that can differ between members. An alloy is one ordered arrangement. A stack with an electrode of pure Fe, Co or Ni has collinear spin, and any other has no spin, even if it's magnetic. A barrier is the distance from the Fermi level to the film's band edge, extrapolated to its outermost cations along the straight line of the electrostatic potential at its middle's atoms, whose slope is the field. In a polar (001) fluorite that line is fitted with a tail from each face, which falls to 31% a plane, so its field is the one that the middle would have without the faces' distortions. The values with HSE06's edges are r²SCAN+rVV10's, moved by HSE06's shift of the edge in the film's bulk, so for one bulk their changes are r²SCAN+rVV10's own. These ideal interfaces miss our marks against measured ones, which are rough, oxidised and full of defects. Our 52 barriers with HSE06's edges are a mean of 0.6 eV (28%) off, counting three that we couldn't calculate as wholly wrong, and their changes between electrodes 0.47 eV (94%), with 71% of signs right. In GaN the Fermi level always came out too near the valence band, by up to 1.2 eV. In our own tests, HSE06 in the whole stack differed from its edges alone by a mean of 0.15 eV, and by up to 0.7 (25%). An electrode twice as thick moved two stacks' barriers by up to 0.07 eV (3%), and Quantum ESPRESSO matched VASP's PBEsol barriers to a mean of 0.01 eV (under 1%). Faces of nearly the same energy can have very different barriers, and the search can miss a lower one. Between HfO₂, Hf₀.₅Zr₀.₅O₂ and ZrO₂ on one electrode, beyond the usual shift between those films, 30% of the barriers differed by over 0.25 eV (14% of their mean), and the worst by 2.5 eV, which can reverse the change on switching. So such a difference may come from the face that was found, and not from the film or electrode."], "members": [{"member": "AlN", "note": "Its cell has 25 Å², with an electrode strained by up to 1%. It has doubts on the k-mesh.", "HSE06's edges on r²SCAN+rVV10's line-up": 3.13, "HSE06 in the whole stack": 3.42}, {"member": "GaN", "note": "Its cell has 26 Å², with an electrode strained by up to 2%. The film is reconstructed at the face that the polarisation points towards, which can move a barrier by several tenths of an eV. It has doubts on the k-mesh.", "HSE06's edges on r²SCAN+rVV10's line-up": 1.36, "HSE06 in the whole stack": 1.53}], "agreement": {"margin": 0.05, "HSE06 in the whole stack against HSE06's edges on r²SCAN+rVV10's line-up": {"on_each_member's_sign": {"agree": 2, "disagree": 0}, "on_each_pair's_order": {"agree": 1, "disagree": 0}, "mean_difference": 0.23, "mean_absolute_difference_as_percent_of_the_mean_size": 10.2, "mean_absolute_difference_in_changes_between_members_as_percent_of_their_mean_size": 6.8}}}, {"quantity": "the electron barrier with the polarisation pointing towards the electrode, where HSE06 was also run in the whole stack, in eV", "methods_and_checks": ["Each is a shorted, periodic stack at 0 K, relaxed in r²SCAN+rVV10 in VASP from one domain, with interfaces that the learned potential PET-MAD proposed. The other methods are single points on that structure. The electrodes are strained onto the film, by amounts and in cells that can differ between members. An alloy is one ordered arrangement. A stack with an electrode of pure Fe, Co or Ni has collinear spin, and any other has no spin, even if it's magnetic. A barrier is the distance from the Fermi level to the film's band edge, extrapolated to its outermost cations along the straight line of the electrostatic potential at its middle's atoms, whose slope is the field. In a polar (001) fluorite that line is fitted with a tail from each face, which falls to 31% a plane, so its field is the one that the middle would have without the faces' distortions. The values with HSE06's edges are r²SCAN+rVV10's, moved by HSE06's shift of the edge in the film's bulk, so for one bulk their changes are r²SCAN+rVV10's own. These ideal interfaces miss our marks against measured ones, which are rough, oxidised and full of defects. Our 52 barriers with HSE06's edges are a mean of 0.6 eV (28%) off, counting three that we couldn't calculate as wholly wrong, and their changes between electrodes 0.47 eV (94%), with 71% of signs right. In GaN the Fermi level always came out too near the valence band, by up to 1.2 eV. In our own tests, HSE06 in the whole stack differed from its edges alone by a mean of 0.15 eV, and by up to 0.7 (25%). An electrode twice as thick moved two stacks' barriers by up to 0.07 eV (3%), and Quantum ESPRESSO matched VASP's PBEsol barriers to a mean of 0.01 eV (under 1%). Faces of nearly the same energy can have very different barriers, and the search can miss a lower one. Between HfO₂, Hf₀.₅Zr₀.₅O₂ and ZrO₂ on one electrode, beyond the usual shift between those films, 30% of the barriers differed by over 0.25 eV (14% of their mean), and the worst by 2.5 eV, which can reverse the change on switching. So such a difference may come from the face that was found, and not from the film or electrode."], "members": [{"member": "AlN", "note": "Its cell has 25 Å², with an electrode strained by up to 1%. It has doubts on the k-mesh.", "HSE06's edges on r²SCAN+rVV10's line-up": 3.28, "HSE06 in the whole stack": 3.46}, {"member": "GaN", "note": "Its cell has 26 Å², with an electrode strained by up to 2%. The film is reconstructed at the face that the polarisation points towards, which can move a barrier by several tenths of an eV. It has doubts on the k-mesh.", "HSE06's edges on r²SCAN+rVV10's line-up": 1.91, "HSE06 in the whole stack": 2.05}], "agreement": {"margin": 0.05, "HSE06 in the whole stack against HSE06's edges on r²SCAN+rVV10's line-up": {"on_each_member's_sign": {"agree": 2, "disagree": 0}, "on_each_pair's_order": {"agree": 1, "disagree": 0}, "mean_difference": 0.16, "mean_absolute_difference_as_percent_of_the_mean_size": 6.2, "mean_absolute_difference_in_changes_between_members_as_percent_of_their_mean_size": 2.9}}}, {"quantity": "the electron barrier at the top electrode, with the polarisation pointing towards it, with HSE06's band edges, in eV", "methods_and_checks": ["Each is a shorted, periodic stack at 0 K, relaxed in r²SCAN+rVV10 in VASP from one domain, with interfaces that the learned potential PET-MAD proposed. The other methods are single points on that structure. The electrodes are strained onto the film, by amounts and in cells that can differ between members. An alloy is one ordered arrangement. A stack with an electrode of pure Fe, Co or Ni has collinear spin, and any other has no spin, even if it's magnetic. A barrier is the distance from the Fermi level to the film's band edge, extrapolated to its outermost cations along the straight line of the electrostatic potential at its middle's atoms, whose slope is the field. In a polar (001) fluorite that line is fitted with a tail from each face, which falls to 31% a plane, so its field is the one that the middle would have without the faces' distortions. The values with HSE06's edges are r²SCAN+rVV10's, moved by HSE06's shift of the edge in the film's bulk, so for one bulk their changes are r²SCAN+rVV10's own. These ideal interfaces miss our marks against measured ones, which are rough, oxidised and full of defects. Our 52 barriers with HSE06's edges are a mean of 0.6 eV (28%) off, counting three that we couldn't calculate as wholly wrong, and their changes between electrodes 0.47 eV (94%), with 71% of signs right. In GaN the Fermi level always came out too near the valence band, by up to 1.2 eV. In our own tests, HSE06 in the whole stack differed from its edges alone by a mean of 0.15 eV, and by up to 0.7 (25%). An electrode twice as thick moved two stacks' barriers by up to 0.07 eV (3%), and Quantum ESPRESSO matched VASP's PBEsol barriers to a mean of 0.01 eV (under 1%). Faces of nearly the same energy can have very different barriers, and the search can miss a lower one. Between HfO₂, Hf₀.₅Zr₀.₅O₂ and ZrO₂ on one electrode, beyond the usual shift between those films, 30% of the barriers differed by over 0.25 eV (14% of their mean), and the worst by 2.5 eV, which can reverse the change on switching. So such a difference may come from the face that was found, and not from the film or electrode."], "members": [{"member": "AlN", "note": "Its cell has 25 Å², with an electrode strained by up to 1%. It has doubts on the k-mesh.", "HSE06's edges on r²SCAN+rVV10's line-up": 3.28}, {"member": "Al₀.₆₇Sc₀.₃₃N", "note": "Its cell has 83 Å², with an electrode strained by up to 1%.", "HSE06's edges on r²SCAN+rVV10's line-up": 2.08}, {"member": "Al₀.₈₆B₀.₁₄N", "note": "Its cell has 56 Å², with an electrode strained by up to 1%. ", "HSE06's edges on r²SCAN+rVV10's line-up": 3.68}, {"member": "Al₀.₈₆Sc₀.₁₄N", "note": "Its cell has 61 Å², with an electrode strained by up to 4%.", "HSE06's edges on r²SCAN+rVV10's line-up": 2.55}, {"member": "GaN", "note": "Its cell has 26 Å², with an electrode strained by up to 2%. The film is reconstructed at the face that the polarisation points towards, which can move a barrier by several tenths of an eV. It has doubts on the k-mesh.", "HSE06's edges on r²SCAN+rVV10's line-up": 1.91}, {"member": "ZnO", "note": "Its cell has 27 Å², with an electrode strained by up to 4%. It has doubts on the k-mesh. ", "HSE06's edges on r²SCAN+rVV10's line-up": 0.77}, {"member": "Zn₀.₆₇Mg₀.₃₃O", "note": "Its cell has 82 Å², with an electrode strained by up to 0%. It has doubts on carriers that may spill into the film in r²SCAN+rVV10.", "HSE06's edges on r²SCAN+rVV10's line-up": 1.18}]}, {"quantity": "the electron barrier at the top electrode, with the polarisation pointing towards it, in eV", "methods_and_checks": ["Each is a shorted, periodic stack at 0 K, relaxed in r²SCAN+rVV10 in VASP from one domain, with interfaces that the learned potential PET-MAD proposed. The other methods are single points on that structure. The electrodes are strained onto the film, by amounts and in cells that can differ between members. An alloy is one ordered arrangement. A stack with an electrode of pure Fe, Co or Ni has collinear spin, and any other has no spin, even if it's magnetic. A barrier is the distance from the Fermi level to the film's band edge, extrapolated to its outermost cations along the straight line of the electrostatic potential at its middle's atoms, whose slope is the field. In a polar (001) fluorite that line is fitted with a tail from each face, which falls to 31% a plane, so its field is the one that the middle would have without the faces' distortions. These ideal interfaces miss our marks against measured ones, which are rough, oxidised and full of defects. Our 52 barriers with HSE06's edges are a mean of 0.6 eV (28%) off, counting three that we couldn't calculate as wholly wrong, and their changes between electrodes 0.47 eV (94%), with 71% of signs right. In GaN the Fermi level always came out too near the valence band, by up to 1.2 eV. In our own tests, HSE06 in the whole stack differed from its edges alone by a mean of 0.15 eV, and by up to 0.7 (25%). An electrode twice as thick moved two stacks' barriers by up to 0.07 eV (3%), and Quantum ESPRESSO matched VASP's PBEsol barriers to a mean of 0.01 eV (under 1%). Faces of nearly the same energy can have very different barriers, and the search can miss a lower one. Between HfO₂, Hf₀.₅Zr₀.₅O₂ and ZrO₂ on one electrode, beyond the usual shift between those films, 30% of the barriers differed by over 0.25 eV (14% of their mean), and the worst by 2.5 eV, which can reverse the change on switching. So such a difference may come from the face that was found, and not from the film or electrode."], "members": [{"member": "AlN", "note": "Its cell has 25 Å², with an electrode strained by up to 1%. It has doubts on the k-mesh.", "r²SCAN+rVV10": 3.19, "PBEsol": 2.7, "LDA": 2.79, "RPBE": 2.79, "TASK": 4.01}, {"member": "Al₀.₆₇Sc₀.₃₃N", "note": "Its cell has 83 Å², with an electrode strained by up to 1%.", "r²SCAN+rVV10": 1.74, "PBEsol": 1.46, "LDA": 1.41, "RPBE": 1.56, "TASK": 2.14}, {"member": "Al₀.₈₆B₀.₁₄N", "note": "Its cell has 56 Å², with an electrode strained by up to 1%. ", "r²SCAN+rVV10": 3.56, "PBEsol": 3.08, "LDA": 3.16, "RPBE": 3.15, "TASK": 4.36}, {"member": "Al₀.₈₆Sc₀.₁₄N", "note": "Its cell has 61 Å², with an electrode strained by up to 4%.", "r²SCAN+rVV10": 2.23, "PBEsol": 1.92, "LDA": 1.85, "RPBE": 2.01, "TASK": 2.63}, {"member": "GaN", "note": "Its cell has 26 Å², with an electrode strained by up to 2%. The film is reconstructed at the face that the polarisation points towards, which can move a barrier by several tenths of an eV. It has doubts on the k-mesh.", "r²SCAN+rVV10": 1.54, "PBEsol": 1.25, "LDA": 1.3, "RPBE": 1.31}, {"member": "ZnO", "note": "Its cell has 27 Å², with an electrode strained by up to 4%. It has doubts on the k-mesh. ", "r²SCAN+rVV10": 0.32, "PBEsol": 0.05, "LDA": 0.07, "RPBE": 0.18}, {"member": "Zn₀.₆₇Mg₀.₃₃O", "note": "Its cell has 82 Å², with an electrode strained by up to 0%. It has doubts on carriers that may spill into the film in r²SCAN+rVV10.", "r²SCAN+rVV10": 0.78, "PBEsol": 0.47, "LDA": 0.48, "RPBE": 0.64}], "agreement": {"margin": 0.05, "all methods": {"on_each_member's_sign": {"agree": 6, "disagree": 0, "too_close_to_tell": 1}, "on_each_pair's_order": {"agree": 21, "disagree": 0}}, "PBEsol against r²SCAN+rVV10": {"on_each_member's_sign": {"agree": 6, "disagree": 0, "too_close_to_tell": 1}, "on_each_pair's_order": {"agree": 21, "disagree": 0}, "mean_difference": -0.347, "mean_absolute_difference_as_percent_of_the_mean_size": 18.2, "mean_absolute_difference_in_changes_between_members_as_percent_of_their_mean_size": 7.1}, "LDA against r²SCAN+rVV10": {"on_each_member's_sign": {"agree": 7, "disagree": 0}, "on_each_pair's_order": {"agree": 21, "disagree": 0}, "mean_difference": -0.329, "mean_absolute_difference_as_percent_of_the_mean_size": 17.2, "mean_absolute_difference_in_changes_between_members_as_percent_of_their_mean_size": 5.6}, "RPBE against r²SCAN+rVV10": {"on_each_member's_sign": {"agree": 7, "disagree": 0}, "on_each_pair's_order": {"agree": 21, "disagree": 0}, "mean_difference": -0.246, "mean_absolute_difference_as_percent_of_the_mean_size": 12.9, "mean_absolute_difference_in_changes_between_members_as_percent_of_their_mean_size": 9.1}, "TASK against r²SCAN+rVV10": {"on_each_member's_sign": {"agree": 4, "disagree": 0}, "on_each_pair's_order": {"agree": 6, "disagree": 0}, "mean_difference": 0.605, "mean_absolute_difference_as_percent_of_the_mean_size": 22.6, "mean_absolute_difference_in_changes_between_members_as_percent_of_their_mean_size": 25.9}}}, {"quantity": "the electron barrier at the top electrode, with the polarisation pointing away from it, with HSE06's band edges, in eV", "methods_and_checks": ["Each is a shorted, periodic stack at 0 K, relaxed in r²SCAN+rVV10 in VASP from one domain, with interfaces that the learned potential PET-MAD proposed. The other methods are single points on that structure. The electrodes are strained onto the film, by amounts and in cells that can differ between members. An alloy is one ordered arrangement. A stack with an electrode of pure Fe, Co or Ni has collinear spin, and any other has no spin, even if it's magnetic. A barrier is the distance from the Fermi level to the film's band edge, extrapolated to its outermost cations along the straight line of the electrostatic potential at its middle's atoms, whose slope is the field. In a polar (001) fluorite that line is fitted with a tail from each face, which falls to 31% a plane, so its field is the one that the middle would have without the faces' distortions. The values with HSE06's edges are r²SCAN+rVV10's, moved by HSE06's shift of the edge in the film's bulk, so for one bulk their changes are r²SCAN+rVV10's own. These ideal interfaces miss our marks against measured ones, which are rough, oxidised and full of defects. Our 52 barriers with HSE06's edges are a mean of 0.6 eV (28%) off, counting three that we couldn't calculate as wholly wrong, and their changes between electrodes 0.47 eV (94%), with 71% of signs right. In GaN the Fermi level always came out too near the valence band, by up to 1.2 eV. In our own tests, HSE06 in the whole stack differed from its edges alone by a mean of 0.15 eV, and by up to 0.7 (25%). An electrode twice as thick moved two stacks' barriers by up to 0.07 eV (3%), and Quantum ESPRESSO matched VASP's PBEsol barriers to a mean of 0.01 eV (under 1%). Faces of nearly the same energy can have very different barriers, and the search can miss a lower one. Between HfO₂, Hf₀.₅Zr₀.₅O₂ and ZrO₂ on one electrode, beyond the usual shift between those films, 30% of the barriers differed by over 0.25 eV (14% of their mean), and the worst by 2.5 eV, which can reverse the change on switching. So such a difference may come from the face that was found, and not from the film or electrode."], "members": [{"member": "AlN", "note": "Its cell has 25 Å², with an electrode strained by up to 1%. It has doubts on the k-mesh.", "HSE06's edges on r²SCAN+rVV10's line-up": 3.13}, {"member": "Al₀.₆₇Sc₀.₃₃N", "note": "Its cell has 83 Å², with an electrode strained by up to 1%.", "HSE06's edges on r²SCAN+rVV10's line-up": 1.79}, {"member": "Al₀.₈₆B₀.₁₄N", "note": "Its cell has 56 Å², with an electrode strained by up to 1%. ", "HSE06's edges on r²SCAN+rVV10's line-up": 3.04}, {"member": "Al₀.₈₆Sc₀.₁₄N", "note": "Its cell has 61 Å², with an electrode strained by up to 4%.", "HSE06's edges on r²SCAN+rVV10's line-up": 2.23}, {"member": "GaN", "note": "Its cell has 26 Å², with an electrode strained by up to 2%. The film is reconstructed at the face that the polarisation points towards, which can move a barrier by several tenths of an eV. It has doubts on the k-mesh.", "HSE06's edges on r²SCAN+rVV10's line-up": 1.36}, {"member": "ZnO", "note": "Its cell has 27 Å², with an electrode strained by up to 4%. It has doubts on the k-mesh. ", "HSE06's edges on r²SCAN+rVV10's line-up": -0.3}, {"member": "Zn₀.₆₇Mg₀.₃₃O", "note": "Its cell has 82 Å², with an electrode strained by up to 0%. It has doubts on carriers that may spill into the film in r²SCAN+rVV10.", "HSE06's edges on r²SCAN+rVV10's line-up": 0.12}]}, {"quantity": "the electron barrier at the top electrode, with the polarisation pointing away from it, in eV", "methods_and_checks": ["Each is a shorted, periodic stack at 0 K, relaxed in r²SCAN+rVV10 in VASP from one domain, with interfaces that the learned potential PET-MAD proposed. The other methods are single points on that structure. The electrodes are strained onto the film, by amounts and in cells that can differ between members. An alloy is one ordered arrangement. A stack with an electrode of pure Fe, Co or Ni has collinear spin, and any other has no spin, even if it's magnetic. A barrier is the distance from the Fermi level to the film's band edge, extrapolated to its outermost cations along the straight line of the electrostatic potential at its middle's atoms, whose slope is the field. In a polar (001) fluorite that line is fitted with a tail from each face, which falls to 31% a plane, so its field is the one that the middle would have without the faces' distortions. These ideal interfaces miss our marks against measured ones, which are rough, oxidised and full of defects. Our 52 barriers with HSE06's edges are a mean of 0.6 eV (28%) off, counting three that we couldn't calculate as wholly wrong, and their changes between electrodes 0.47 eV (94%), with 71% of signs right. In GaN the Fermi level always came out too near the valence band, by up to 1.2 eV. In our own tests, HSE06 in the whole stack differed from its edges alone by a mean of 0.15 eV, and by up to 0.7 (25%). An electrode twice as thick moved two stacks' barriers by up to 0.07 eV (3%), and Quantum ESPRESSO matched VASP's PBEsol barriers to a mean of 0.01 eV (under 1%). Faces of nearly the same energy can have very different barriers, and the search can miss a lower one. Between HfO₂, Hf₀.₅Zr₀.₅O₂ and ZrO₂ on one electrode, beyond the usual shift between those films, 30% of the barriers differed by over 0.25 eV (14% of their mean), and the worst by 2.5 eV, which can reverse the change on switching. So such a difference may come from the face that was found, and not from the film or electrode."], "members": [{"member": "AlN", "note": "Its cell has 25 Å², with an electrode strained by up to 1%. It has doubts on the k-mesh.", "r²SCAN+rVV10": 3.04, "PBEsol": 2.52, "LDA": 2.62, "RPBE": 2.61, "TASK": 3.88}, {"member": "Al₀.₆₇Sc₀.₃₃N", "note": "Its cell has 83 Å², with an electrode strained by up to 1%.", "r²SCAN+rVV10": 1.45, "PBEsol": 1.16, "LDA": 1.12, "RPBE": 1.27, "TASK": 1.85}, {"member": "Al₀.₈₆B₀.₁₄N", "note": "Its cell has 56 Å², with an electrode strained by up to 1%. ", "r²SCAN+rVV10": 2.92, "PBEsol": 2.45, "LDA": 2.55, "RPBE": 2.52, "TASK": 3.68}, {"member": "Al₀.₈₆Sc₀.₁₄N", "note": "Its cell has 61 Å², with an electrode strained by up to 4%.", "r²SCAN+rVV10": 1.9, "PBEsol": 1.6, "LDA": 1.56, "RPBE": 1.7, "TASK": 2.28}, {"member": "GaN", "note": "Its cell has 26 Å², with an electrode strained by up to 2%. The film is reconstructed at the face that the polarisation points towards, which can move a barrier by several tenths of an eV. It has doubts on the k-mesh.", "r²SCAN+rVV10": 0.98, "PBEsol": 0.72, "LDA": 0.77, "RPBE": 0.78}, {"member": "ZnO", "note": "Its cell has 27 Å², with an electrode strained by up to 4%. It has doubts on the k-mesh. ", "r²SCAN+rVV10": -0.75, "PBEsol": -0.85, "LDA": -0.83, "RPBE": -0.78}, {"member": "Zn₀.₆₇Mg₀.₃₃O", "note": "Its cell has 82 Å², with an electrode strained by up to 0%. It has doubts on carriers that may spill into the film in r²SCAN+rVV10.", "r²SCAN+rVV10": -0.27, "PBEsol": -0.48, "LDA": -0.47, "RPBE": -0.36}], "agreement": {"margin": 0.05, "all methods": {"on_each_member's_sign": {"agree": 7, "disagree": 0}, "on_each_pair's_order": {"agree": 21, "disagree": 0}}, "PBEsol against r²SCAN+rVV10": {"on_each_member's_sign": {"agree": 7, "disagree": 0}, "on_each_pair's_order": {"agree": 21, "disagree": 0}, "mean_difference": -0.307, "mean_absolute_difference_as_percent_of_the_mean_size": 19.0, "mean_absolute_difference_in_changes_between_members_as_percent_of_their_mean_size": 9.7}, "LDA against r²SCAN+rVV10": {"on_each_member's_sign": {"agree": 7, "disagree": 0}, "on_each_pair's_order": {"agree": 21, "disagree": 0}, "mean_difference": -0.279, "mean_absolute_difference_as_percent_of_the_mean_size": 17.2, "mean_absolute_difference_in_changes_between_members_as_percent_of_their_mean_size": 8.0}, "RPBE against r²SCAN+rVV10": {"on_each_member's_sign": {"agree": 7, "disagree": 0}, "on_each_pair's_order": {"agree": 21, "disagree": 0}, "mean_difference": -0.219, "mean_absolute_difference_as_percent_of_the_mean_size": 13.5, "mean_absolute_difference_in_changes_between_members_as_percent_of_their_mean_size": 9.9}, "TASK against r²SCAN+rVV10": {"on_each_member's_sign": {"agree": 4, "disagree": 0}, "on_each_pair's_order": {"agree": 6, "disagree": 0}, "mean_difference": 0.595, "mean_absolute_difference_as_percent_of_the_mean_size": 25.6, "mean_absolute_difference_in_changes_between_members_as_percent_of_their_mean_size": 30.1}}}, {"quantity": "the upward polarisation in the film's middle, as a share of the bulk's at the same strain, after relaxing from the upward state", "methods_and_checks": ["Each is a shorted, periodic stack at 0 K, relaxed in r²SCAN+rVV10 in VASP from one domain, with interfaces that the learned potential PET-MAD proposed. The other methods are single points on that structure. The electrodes are strained onto the film, by amounts and in cells that can differ between members. An alloy is one ordered arrangement. A stack with an electrode of pure Fe, Co or Ni has collinear spin, and any other has no spin, even if it's magnetic. The barriers' changes on switching also miss our mark. Eight are a mean of 0.7 eV (130%) from measured ones, which is worse than guessing no change. SrRuO₃'s screening length on BaTiO₃ is 2.1 and 3.4 times two measured ones. An electrode twice as thick moved two stacks' changes by 0.05 eV (14 and 10%). Faces of nearly the same energy can have very different barriers, and the search can miss a lower one. Between HfO₂, Hf₀.₅Zr₀.₅O₂ and ZrO₂ on one electrode, beyond the usual shift between those films, 30% of the barriers differed by over 0.25 eV (14% of their mean), and the worst by 2.5 eV, which can reverse the change on switching. So such a difference may come from the face that was found, and not from the film or electrode."], "members": [{"member": "AlN", "note": "Its cell has 25 Å², with an electrode strained by up to 1%. It has doubts on the k-mesh.", "r²SCAN+rVV10": 1.0}, {"member": "Al₀.₆₇Sc₀.₃₃N", "note": "Its cell has 83 Å², with an electrode strained by up to 1%.", "r²SCAN+rVV10": 1.02}, {"member": "Al₀.₈₆B₀.₁₄N", "note": "Its cell has 56 Å², with an electrode strained by up to 1%. ", "r²SCAN+rVV10": 1.02}, {"member": "Al₀.₈₆Sc₀.₁₄N", "note": "Its cell has 61 Å², with an electrode strained by up to 4%.", "r²SCAN+rVV10": 1.01}, {"member": "GaN", "note": "Its cell has 26 Å², with an electrode strained by up to 2%. The film is reconstructed at the face that the polarisation points towards, which can move a barrier by several tenths of an eV. It has doubts on the k-mesh.", "r²SCAN+rVV10": 1.01}, {"member": "ZnO", "note": "Its cell has 27 Å², with an electrode strained by up to 4%. It has doubts on the k-mesh. ", "r²SCAN+rVV10": 1.03}, {"member": "Zn₀.₆₇Mg₀.₃₃O", "note": "Its cell has 82 Å², with an electrode strained by up to 0%. It has doubts on carriers that may spill into the film in r²SCAN+rVV10.", "r²SCAN+rVV10": 1.03}]}, {"quantity": "the top electrode's electron barrier with the polarisation pointing away from it, less that with it pointing towards it, in eV", "methods_and_checks": ["Each is a shorted, periodic stack at 0 K, relaxed in r²SCAN+rVV10 in VASP from one domain, with interfaces that the learned potential PET-MAD proposed. The other methods are single points on that structure. The electrodes are strained onto the film, by amounts and in cells that can differ between members. An alloy is one ordered arrangement. A stack with an electrode of pure Fe, Co or Ni has collinear spin, and any other has no spin, even if it's magnetic. A barrier is the distance from the Fermi level to the film's band edge, extrapolated to its outermost cations along the straight line of the electrostatic potential at its middle's atoms, whose slope is the field. In a polar (001) fluorite that line is fitted with a tail from each face, which falls to 31% a plane, so its field is the one that the middle would have without the faces' distortions. A cubic electrode on a perovskite starts from one registry in both polarities, and otherwise each polarity has its own lowest interfaces. A change in their bonding can outweigh the imperfect screening, and reverse the sign. The barriers' changes on switching also miss our mark. Eight are a mean of 0.7 eV (130%) from measured ones, which is worse than guessing no change. SrRuO₃'s screening length on BaTiO₃ is 2.1 and 3.4 times two measured ones. An electrode twice as thick moved two stacks' changes by 0.05 eV (14 and 10%). Faces of nearly the same energy can have very different barriers, and the search can miss a lower one. Between HfO₂, Hf₀.₅Zr₀.₅O₂ and ZrO₂ on one electrode, beyond the usual shift between those films, 30% of the barriers differed by over 0.25 eV (14% of their mean), and the worst by 2.5 eV, which can reverse the change on switching. So such a difference may come from the face that was found, and not from the film or electrode."]}, {"quantity": "the top electrode's effective screening length, in Å", "methods_and_checks": ["Each is a shorted, periodic stack at 0 K, relaxed in r²SCAN+rVV10 in VASP from one domain, with interfaces that the learned potential PET-MAD proposed. The other methods are single points on that structure. The electrodes are strained onto the film, by amounts and in cells that can differ between members. An alloy is one ordered arrangement. A stack with an electrode of pure Fe, Co or Ni has collinear spin, and any other has no spin, even if it's magnetic. A barrier is the distance from the Fermi level to the film's band edge, extrapolated to its outermost cations along the straight line of the electrostatic potential at its middle's atoms, whose slope is the field. In a polar (001) fluorite that line is fitted with a tail from each face, which falls to 31% a plane, so its field is the one that the middle would have without the faces' distortions. The effective screening length is ε₀ times the barrier's change on switching, over the displacement field's. A cubic electrode on a perovskite starts from one registry in both polarities, and otherwise each polarity has its own lowest interfaces. A change in their bonding can outweigh the imperfect screening, and reverse the sign. The barriers' changes on switching also miss our mark. Eight are a mean of 0.7 eV (130%) from measured ones, which is worse than guessing no change. SrRuO₃'s screening length on BaTiO₃ is 2.1 and 3.4 times two measured ones. An electrode twice as thick moved two stacks' changes by 0.05 eV (14 and 10%). Faces of nearly the same energy can have very different barriers, and the search can miss a lower one. Between HfO₂, Hf₀.₅Zr₀.₅O₂ and ZrO₂ on one electrode, beyond the usual shift between those films, 30% of the barriers differed by over 0.25 eV (14% of their mean), and the worst by 2.5 eV, which can reverse the change on switching. So such a difference may come from the face that was found, and not from the film or electrode."]}, {"quantity": "the field along the polarisation, in MV/cm", "methods_and_checks": ["Each is a shorted, periodic stack at 0 K, relaxed in r²SCAN+rVV10 in VASP from one domain, with interfaces that the learned potential PET-MAD proposed. The other methods are single points on that structure. The electrodes are strained onto the film, by amounts and in cells that can differ between members. An alloy is one ordered arrangement. A stack with an electrode of pure Fe, Co or Ni has collinear spin, and any other has no spin, even if it's magnetic. A barrier is the distance from the Fermi level to the film's band edge, extrapolated to its outermost cations along the straight line of the electrostatic potential at its middle's atoms, whose slope is the field. In a polar (001) fluorite that line is fitted with a tail from each face, which falls to 31% a plane, so its field is the one that the middle would have without the faces' distortions. A cubic electrode on a perovskite starts from one registry in both polarities, and otherwise each polarity has its own lowest interfaces. A change in their bonding can outweigh the imperfect screening, and reverse the sign. The barriers' changes on switching also miss our mark. Eight are a mean of 0.7 eV (130%) from measured ones, which is worse than guessing no change. SrRuO₃'s screening length on BaTiO₃ is 2.1 and 3.4 times two measured ones. An electrode twice as thick moved two stacks' changes by 0.05 eV (14 and 10%). Faces of nearly the same energy can have very different barriers, and the search can miss a lower one. Between HfO₂, Hf₀.₅Zr₀.₅O₂ and ZrO₂ on one electrode, beyond the usual shift between those films, 30% of the barriers differed by over 0.25 eV (14% of their mean), and the worst by 2.5 eV, which can reverse the change on switching. So such a difference may come from the face that was found, and not from the film or electrode."]}]}